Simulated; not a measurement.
{"material": "MgSe/InAs₀.₄₃₇₅P₀.₅₆₂₅ on InP(110)", "family": "junctions between semiconductors of different families", "design": {"substrate": "InP", "face": "110", "first": "MgSe", "second": "InAs0.4375P0.5625"}, "junction": "MgSe/InAs₀.₄₃₇₅P₀.₅₆₂₅ on InP(110)", "substrate": "InP", "face": "110", "method": "VASP. Each layer is strained to the substrate's lattice and relaxed in r²SCAN+rVV10. Its band edges are HSE06's, plus the shift that spin–orbit coupling gives the valence edge in r²SCAN. A superlattice of the two, relaxed in r²SCAN, lines them up. An alloy's conduction edge is the centre of its lowest unfolded valley. Its valence edge comes from the centre of its cell's three top levels, split again by the standard three-band formula, with its parents' calculated splitting under this strain and the cell's own strength of spin–orbit coupling.", "check_against_measurements": {"summary": "Against 14 measured junctions between families, the barrier for holes missed by 0.38 eV on average and by up to 0.75. Ten have germanium or its tin alloy as one side, six of them from one laboratory, and all ten steps came out too large in size. Only two join a III–V to a II–VI, and both came out about 0.2 eV too small. The other two, with silicon and copper chloride, came out 0.6 eV too small, and silicon-rich layers were left out of these rules after that was seen. Ten were measured on (001), where the offset depends on the interface's make-up, and all were calculated on (110). Barriers for electrons missed by 0.34 on average, their changes were no better than predicting none, and the gaps weren't scored.", "properties": {"barrier for holes": {"bar": "missed, with values 0.38 eV off on average against a bar of 0.34, though its error in a change is 0.17 where predicting no change has 0.49", "least_change_taken_as_resolved": "0.65 eV"}}, "failed": {"barrier for electrons": "an error in a change of 0.34 eV, against a bar of 0.17 and 0.33 for predicting no change"}}, "limits": "The atoms are at rest and the interfaces abrupt. Each layer is taken as coherent and uniform, whether or not it could be grown so. This method's gaps are mostly too small, by up to about 0.3 eV in cubic III–V compounds, 0.5 in cubic II–VI ones and 0.9 in ZnO, so it can close a narrow gap that is really open. Real interfaces between families mix and dope each other, which is left out. Against the centre of the top levels in cells of 256 atoms, in r²SCAN without spin–orbit coupling, an alloy's valence edge was mostly within 0.04 eV, but up to 0.12 too low in alloys of very unlike anions, whose highest, partly localised level lay up to 0.18 above it. The small cell also mixes the valleys, so the conduction edge can lie 0.3 eV above the cell's lowest level, and is then uncertain by about 0.1.", "definition": "A barrier is the step in energy that a carrier meets in passing from the first layer into the second, as the mean of the superlattice's two interfaces. For electrons it is the second layer's conduction edge less the first's, and for holes the first layer's valence edge less the second's.", "barriers_eV": {"HSE06": {"electrons": -0.919, "holes": -1.752}, "HSE06 with spin–orbit coupling": {"electrons": -0.919, "holes": -1.695}}, "alignment_as_calculated": "of type I, with both carriers in the second layer", "first_layer": {"material": "MgSe", "cell": "four atoms", "unstrained_a_by_Vegards_law_A": 5.934, "mean_strain_in_plane_percent": -0.83, "strain_along_growth_axis_percent": 0.78, "mean_tensile_stress_in_plane_GPa": -0.6, "mean_bond_lengths_A": {"Mg–Se": 2.562}, "band_gap_eV": {"HSE06": 3.644, "HSE06 with spin–orbit coupling": 3.533}, "HSE06_valleys_above_conduction_edge_eV": {"Γ": [-0.0], "X": [0.62, 0.62, 0.6], "Δ": [0.81, 0.81, 0.79], "L": [1.65, 1.65, 1.58, 1.58]}, "r2SCAN_splitting_of_top_two_valence_bands_eV": 0.054, "structure_before_relaxing": {"cell_A": [[4.161, 0.0, 0.0], [0.0, 5.885, 0.0], [0.0, 0.0, 4.217]], "symbols": ["Mg", "Se", "Mg", "Se"], "positions_A": [[0.0, 0.0, 1.054], [0.0, 1.471, 3.163], [2.081, 2.942, 3.163], [2.081, 4.414, 1.054]]}, "structure_after_relaxing": {"cell_A": [[4.161, 0.0, 0.0], [0.0, 5.885, 0.0], [0.0, 0.0, 4.229]], "symbols": ["Mg", "Se", "Mg", "Se"], "positions_A": [[-0.0, 0.008, 1.057], [0.0, 1.463, 3.172], [2.081, 2.95, 3.172], [2.081, 4.406, 1.057]]}}, "second_layer": {"material": "InAs0.4375P0.5625", "cell": "one special quasirandom structure of 32 atoms", "unstrained_a_by_Vegards_law_A": 5.973, "mean_strain_in_plane_percent": -1.47, "strain_along_growth_axis_percent": 1.08, "mean_tensile_stress_in_plane_GPa": -1.9, "mean_bond_lengths_A": {"In–As": 2.608, "In–P": 2.542}, "band_gap_eV": {"HSE06": 0.972, "HSE06 with spin–orbit coupling": 0.919}, "HSE06_valleys_above_conduction_edge_eV": {"Γ": [0.0], "L": [1.03, 1.03, 0.8, 0.8], "X": [1.19, 1.19, 1.05], "Δ": [1.26, 1.26, 1.13]}, "splitting_of_top_two_valence_bands_from_its_parents_under_this_strain_eV": 0.083, "small_cells_own_highest_level_above_the_valence_edge_eV": 0.009, "structure_before_relaxing": {"cell_A": [[8.323, 0.0, 0.0], [0.0, 11.77, 0.0], [0.0, 0.0, 8.523]], "symbols": ["In", "As", "In", "As", "In", "P", "In", "P", "In", "As", "In", "As", "In", "P", "In", "As", "In", "P", "In", "P", "In", "P", "In", "P", "In", "As", "In", "As", "In", "P", "In", "P"], "positions_A": [[0.0, 0.0, 1.065], [0.0, 1.471, 3.196], [2.081, 2.942, 3.196], [2.081, 4.414, 1.065], [0.0, 0.0, 5.327], [0.0, 1.471, 7.457], [2.081, 2.942, 7.457], [2.081, 4.414, 5.327], [0.0, 5.885, 1.065], [0.0, 7.356, 3.196], [2.081, 8.828, 3.196], [2.081, 10.299, 1.065], [0.0, 5.885, 5.327], [0.0, 7.356, 7.457], [2.081, 8.828, 7.457], [2.081, 10.299, 5.327], [4.161, 0.0, 1.065], [4.161, 1.471, 3.196], [6.242, 2.942, 3.196], [6.242, 4.414, 1.065], [4.161, 0.0, 5.327], [4.161, 1.471, 7.457], [6.242, 2.942, 7.457], [6.242, 4.414, 5.327], [4.161, 5.885, 1.065], [4.161, 7.356, 3.196], [6.242, 8.828, 3.196], [6.242, 10.299, 1.065], [4.161, 5.885, 5.327], [4.161, 7.356, 7.457], [6.242, 8.828, 7.457], [6.242, 10.299, 5.327]]}, "structure_after_relaxing": {"cell_A": [[8.323, 0.0, 0.0], [0.0, 11.77, 0.0], [0.0, 0.0, 8.538]], "symbols": ["In", "As", "In", "As", "In", "P", "In", "P", "In", "As", "In", "As", "In", "P", "In", "As", "In", "P", "In", "P", "In", "P", "In", "P", "In", "As", "In", "As", "In", "P", "In", "P"], "positions_A": [[-0.002, 0.061, 1.016], [-0.014, 1.479, 3.216], [2.121, 2.967, 3.253], [2.086, 4.386, 1.049], [-0.046, 0.015, 5.386], [-0.016, 1.489, 7.455], [2.084, 2.911, 7.425], [2.087, 4.392, 5.36], [-0.047, 5.885, 1.022], [-0.017, 7.312, 3.216], [2.079, 8.841, 3.202], [2.092, 10.298, 1.041], [-0.003, 5.838, 5.381], [-0.016, 7.322, 7.455], [2.086, 8.755, 7.468], [2.09, 10.3, 5.361], [4.165, 0.1, 1.062], [4.178, 1.483, 3.217], [6.205, 3.014, 3.203], [6.235, 4.385, 1.046], [4.207, 0.054, 5.344], [4.176, 1.482, 7.457], [6.238, 2.959, 7.469], [6.236, 4.387, 5.356], [4.207, 5.895, 1.016], [4.178, 7.313, 3.216], [6.243, 8.89, 3.253], [6.232, 10.292, 1.045], [4.164, 5.849, 5.386], [4.177, 7.321, 7.455], [6.236, 8.805, 7.423], [6.231, 10.3, 5.363]]}}, "superlattice_before_relaxing": {"cell_A": [[8.323, 0.0, 0.0], [0.0, 11.77, 0.0], [0.0, 0.0, 33.992]], "symbols": ["Mg", "Se", "Mg", "Se", "Mg", "Se", "Mg", "Se", "Mg", "Se", "Mg", "Se", "Mg", "Se", "Mg", "Se", "Mg", "Se", "Mg", "Se", "Mg", "Se", "Mg", "Se", "Mg", "Se", "Mg", "Se", "Mg", "Se", "Mg", "Se", "Mg", "Se", "Mg", "Se", "Mg", "Se", "Mg", "Se", "Mg", "Se", "Mg", "Se", "Mg", "Se", "Mg", "Se", "Mg", "Se", "Mg", "Se", "Mg", "Se", "Mg", "Se", "Mg", "Se", "Mg", "Se", "Mg", "Se", "Mg", "Se", "In", "As", "In", "As", "In", "P", "In", "P", "In", "As", "In", "As", "In", "P", "In", "As", "In", "P", "In", "P", "In", "P", "In", "P", "In", "As", "In", "As", "In", "P", "In", "P", "In", "As", "In", "As", "In", "P", "In", "P", "In", "As", "In", "As", "In", "P", "In", "As", "In", "P", "In", "P", "In", "P", "In", "P", "In", "As", "In", "As", "In", "P", "In", "P"], "positions_A": [[0.0, 0.008, 1.057], [0.0, 1.463, 3.172], [2.081, 2.95, 3.172], [2.081, 4.406, 1.057], [0.0, 0.008, 5.286], [0.0, 1.463, 7.4], [2.081, 2.95, 7.4], [2.081, 4.406, 5.286], [0.0, 0.008, 9.515], [0.0, 1.463, 11.629], [2.081, 2.95, 11.629], [2.081, 4.406, 9.515], [0.0, 0.008, 13.743], [0.0, 1.463, 15.858], [2.081, 2.95, 15.858], [2.081, 4.406, 13.743], [0.0, 5.893, 1.057], [0.0, 7.348, 3.172], [2.081, 8.835, 3.172], [2.081, 10.291, 1.057], [0.0, 5.893, 5.286], [0.0, 7.348, 7.4], [2.081, 8.835, 7.4], [2.081, 10.291, 5.286], [0.0, 5.893, 9.515], [0.0, 7.348, 11.629], [2.081, 8.835, 11.629], [2.081, 10.291, 9.515], [0.0, 5.893, 13.743], [0.0, 7.348, 15.858], [2.081, 8.835, 15.858], [2.081, 10.291, 13.743], [4.161, 0.008, 1.057], [4.161, 1.463, 3.172], [6.242, 2.95, 3.172], [6.242, 4.406, 1.057], [4.161, 0.008, 5.286], [4.161, 1.463, 7.4], [6.242, 2.95, 7.4], [6.242, 4.406, 5.286], [4.161, 0.008, 9.515], [4.161, 1.463, 11.629], [6.242, 2.95, 11.629], [6.242, 4.406, 9.515], [4.161, 0.008, 13.743], [4.161, 1.463, 15.858], [6.242, 2.95, 15.858], [6.242, 4.406, 13.743], [4.161, 5.893, 1.057], [4.161, 7.348, 3.172], [6.242, 8.835, 3.172], [6.242, 10.291, 1.057], [4.161, 5.893, 5.286], [4.161, 7.348, 7.4], [6.242, 8.835, 7.4], [6.242, 10.291, 5.286], [4.161, 5.893, 9.515], [4.161, 7.348, 11.629], [6.242, 8.835, 11.629], [6.242, 10.291, 9.515], [4.161, 5.893, 13.743], [4.161, 7.348, 15.858], [6.242, 8.835, 15.858], [6.242, 10.291, 13.743], [8.32, 0.061, 17.931], [8.309, 1.479, 20.131], [2.121, 2.967, 20.168], [2.086, 4.386, 17.964], [8.276, 0.015, 22.301], [8.307, 1.489, 24.37], [2.084, 2.911, 24.34], [2.087, 4.392, 22.275], [8.275, 5.885, 17.936], [8.306, 7.312, 20.131], [2.079, 8.841, 20.117], [2.092, 10.298, 17.956], [8.32, 5.838, 22.295], [8.306, 7.322, 24.37], [2.086, 8.755, 24.383], [2.09, 10.3, 22.275], [4.165, 0.1, 17.977], [4.178, 1.483, 20.132], [6.205, 3.014, 20.118], [6.235, 4.385, 17.961], [4.207, 0.054, 22.258], [4.176, 1.482, 24.372], [6.238, 2.959, 24.384], [6.236, 4.387, 22.271], [4.207, 5.895, 17.931], [4.178, 7.313, 20.13], [6.243, 8.89, 20.168], [6.232, 10.292, 17.96], [4.164, 5.849, 22.301], [4.177, 7.321, 24.37], [6.236, 8.805, 24.338], [6.231, 10.3, 22.277], [8.32, 0.061, 26.47], [8.309, 1.479, 28.669], [2.121, 2.967, 28.706], [2.086, 4.386, 26.502], [8.276, 0.015, 30.839], [8.307, 1.489, 32.908], [2.084, 2.911, 32.878], [2.087, 4.392, 30.813], [8.275, 5.885, 26.475], [8.306, 7.312, 28.669], [2.079, 8.841, 28.655], [2.092, 10.298, 26.494], [8.32, 5.838, 30.834], [8.306, 7.322, 32.908], [2.086, 8.755, 32.921], [2.09, 10.3, 30.814], [4.165, 0.1, 26.516], [4.178, 1.483, 28.671], [6.205, 3.014, 28.656], [6.235, 4.385, 26.499], [4.207, 0.054, 30.797], [4.176, 1.482, 32.91], [6.238, 2.959, 32.922], [6.236, 4.387, 30.81], [4.207, 5.895, 26.47], [4.178, 7.313, 28.669], [6.243, 8.89, 28.706], [6.232, 10.292, 26.498], [4.164, 5.849, 30.839], [4.177, 7.321, 32.908], [6.236, 8.805, 32.876], [6.231, 10.3, 30.816]]}, "superlattice_after_relaxing": {"cell_A": [[8.323, 0.0, 0.0], [0.0, 11.77, 0.0], [0.0, 0.0, 33.992]], "symbols": ["Mg", "Se", "Mg", "Se", "Mg", "Se", "Mg", "Se", "Mg", "Se", "Mg", "Se", "Mg", "Se", "Mg", "Se", "Mg", "Se", "Mg", "Se", "Mg", "Se", "Mg", "Se", "Mg", "Se", "Mg", "Se", "Mg", "Se", "Mg", "Se", "Mg", "Se", "Mg", "Se", "Mg", "Se", "Mg", "Se", "Mg", "Se", "Mg", "Se", "Mg", "Se", "Mg", "Se", "Mg", "Se", "Mg", "Se", "Mg", "Se", "Mg", "Se", "Mg", "Se", "Mg", "Se", "Mg", "Se", "Mg", "Se", "In", "As", "In", "As", "In", "P", "In", "P", "In", "As", "In", "As", "In", "P", "In", "As", "In", "P", "In", "P", "In", "P", "In", "P", "In", "As", "In", "As", "In", "P", "In", "P", "In", "As", "In", "As", "In", "P", "In", "P", "In", "As", "In", "As", "In", "P", "In", "As", "In", "P", "In", "P", "In", "P", "In", "P", "In", "As", "In", "As", "In", "P", "In", "P"], "positions_A": [[-0.0, 0.0, 1.037], [0.001, 1.411, 3.18], [2.081, 2.891, 3.168], [2.079, 4.38, 1.072], [-0.0, -0.041, 5.283], [-0.001, 1.42, 7.385], [2.081, 2.903, 7.376], [2.081, 4.357, 5.268], [-0.001, -0.04, 9.488], [-0.001, 1.412, 11.597], [2.081, 2.894, 11.58], [2.081, 4.359, 9.481], [-0.004, -0.057, 13.696], [-0.015, 1.447, 15.779], [2.081, 2.913, 15.793], [2.079, 4.353, 13.676], [-0.002, 5.889, 1.04], [0.0, 7.3, 3.181], [2.081, 8.779, 3.184], [2.081, 10.261, 1.087], [-0.001, 5.841, 5.281], [-0.001, 7.302, 7.385], [2.081, 8.787, 7.382], [2.081, 10.247, 5.279], [-0.001, 5.844, 9.49], [-0.0, 7.299, 11.599], [2.081, 8.784, 11.582], [2.081, 10.247, 9.483], [-0.003, 5.827, 13.696], [-0.007, 7.301, 15.803], [2.084, 8.794, 15.797], [2.08, 10.238, 13.683], [4.162, -0.0, 1.017], [4.16, 1.409, 3.167], [6.242, 2.886, 3.173], [6.243, 4.38, 1.081], [4.162, -0.039, 5.277], [4.162, 1.419, 7.385], [6.242, 2.904, 7.382], [6.242, 4.356, 5.272], [4.162, -0.037, 9.493], [4.162, 1.41, 11.609], [6.242, 2.895, 11.597], [6.242, 4.357, 9.492], [4.165, -0.055, 13.716], [4.175, 1.446, 15.809], [6.24, 2.964, 15.864], [6.243, 4.349, 13.702], [4.163, 5.881, 1.052], [4.161, 7.301, 3.186], [6.242, 8.779, 3.169], [6.242, 10.262, 1.067], [4.162, 5.841, 5.284], [4.162, 7.303, 7.385], [6.242, 8.789, 7.376], [6.241, 10.246, 5.269], [4.162, 5.843, 9.488], [4.161, 7.299, 11.594], [6.241, 8.782, 11.581], [6.241, 10.246, 9.482], [4.164, 5.82, 13.684], [4.169, 7.301, 15.78], [6.238, 8.808, 15.81], [6.242, 10.234, 13.685], [8.321, 0.015, 18.057], [8.309, 1.556, 20.159], [2.121, 3.05, 20.172], [2.087, 4.359, 17.911], [8.278, 0.076, 22.323], [8.308, 1.549, 24.395], [2.084, 2.975, 24.363], [2.086, 4.456, 22.294], [8.285, 5.831, 18.064], [8.307, 7.391, 20.153], [2.079, 8.926, 20.091], [2.098, 10.297, 17.877], [8.321, 5.908, 22.316], [8.307, 7.387, 24.393], [2.086, 8.821, 24.397], [2.09, 10.356, 22.279], [4.163, 0.062, 18.123], [4.178, 1.562, 20.175], [6.205, 3.093, 20.126], [6.233, 4.382, 17.932], [4.206, 0.113, 22.288], [4.175, 1.544, 24.398], [6.238, 3.02, 24.401], [6.237, 4.453, 22.29], [4.196, 5.851, 18.047], [4.176, 7.392, 20.15], [6.242, 8.974, 20.165], [6.225, 10.288, 17.913], [4.163, 5.916, 22.319], [4.177, 7.384, 24.393], [6.236, 8.867, 24.361], [6.232, 10.36, 22.296], [8.321, 0.121, 26.496], [8.309, 1.537, 28.701], [2.12, 3.031, 28.737], [2.085, 4.448, 26.529], [8.279, 0.091, 30.888], [8.315, 1.476, 33.01], [2.082, 2.879, 32.827], [2.088, 4.459, 30.849], [8.276, 5.948, 26.497], [8.305, 7.366, 28.699], [2.079, 8.896, 28.683], [2.092, 10.355, 26.519], [8.322, 5.914, 30.883], [8.311, 7.335, 32.989], [2.085, 8.735, 32.862], [2.092, 10.371, 30.837], [4.165, 0.159, 26.54], [4.179, 1.548, 28.691], [6.207, 3.078, 28.673], [6.236, 4.448, 26.517], [4.206, 0.132, 30.824], [4.169, 1.471, 32.98], [6.241, 2.898, 32.828], [6.236, 4.457, 30.827], [4.207, 5.958, 26.496], [4.179, 7.368, 28.705], [6.244, 8.949, 28.739], [6.232, 10.351, 26.528], [4.164, 5.928, 30.899], [4.174, 7.332, 33.009], [6.238, 8.772, 32.819], [6.232, 10.37, 30.847]]}, "run_times": ["r²SCAN+rVV10 relaxation of a strained layer in VASP, 2 runs (4 to 32 atoms): 126 to 2,061 s each on 16 vCPUs (AMD EPYC, Intel Xeon).", "r²SCAN and HSE06 levels of a strained layer in VASP, 2 runs (4 to 32 atoms): 70 to 2,287 s each on 16 vCPUs (AMD EPYC, Intel Xeon).", "r²SCAN levels of a strained layer, without and with spin–orbit coupling, in VASP, 2 runs (4 to 32 atoms): 43 to 783 s each on 16 vCPUs (AMD EPYC, Intel Xeon).", "r²SCAN relaxation of the superlattice in VASP (128 atoms): 2,781 s on 60 vCPUs (AMD EPYC)."]}